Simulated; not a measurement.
{"formula": "Li3NbO4", "space_group": "Pmn2_1", "property": "band gap under pressure", "method": {"name": "r²SCAN, from cells of slightly less and more volume with the shape and atoms relaxed, at 0 K", "program": "dft", "known_error": "In our tests of r²SCAN on nine mostly stiff crystals without moments, the gap's dE/d ln V was on average 1.0 eV from the measured one and its dE/dP 7 meV per GPa, though a soft crystal's error per GPa can be many times that."}, "notes": ["The remaining notes are on the crystal's structure and ground state.", "In a wide-gap oxide of Ti, V, Nb, Ta, Mo or W, the gap in r²SCAN is typically 0 to 15% below the measured edge of absorption, by our tests."], "caution": "Some of these results are doubtful; see the notes after them.", "structure": {"cell": {"a": 6.506, "b": 5.604, "c": 4.895}, "sites": [["Li", "2a", 0, 0.1857, 0], ["Li", "4b", 0.2459, 0.3394, 0.4987], ["Nb", "2a", 0, 0.8365, 0.5058], ["O", "2a", 0, 0.1538, 0.3986], ["O", "2a", 0, 0.8344, 0.8854], ["O", "4b", 0.2355, 0.6757, 0.3977]], "relaxed_in": "r²SCAN", "starting_structure": "a calculated one from the Open Quantum Materials Database"}, "values": {"gap_slope_with_pressure_meV_per_GPa": -47.2, "gap_slope_with_log_volume_eV": 2.83, "least_direct_gap_slope_with_log_volume_eV": 0.84, "hydrostatic_bulk_modulus_GPa": 60.0}, "ground_state": {"method": "r²SCAN", "program": "dft", "energy_above_hull_meV_per_atom": 21, "band_gap_eV": 5.79, "magnetic_order": "none"}, "notes_on_the_results": {"notes": ["With 2% less and more volume (steps of 0.02 in ln V), and the shape and atoms relaxed, the pressure changes by +1.22 and −1.18 GPa, which is a bulk modulus of 60.0 GPa. Each 1% of volume changes a by 0.14%, b by 0.16% and c by 0.70%.", "The r²SCAN gap changes by −60 meV when squeezed and by +53 meV when stretched, so dE/d ln V is 2.83 eV and dE/dP is −47.2 meV per GPa.", "The least direct gap changes by −20 meV when squeezed and by +14 meV when stretched, so its dE/d ln V is 0.84 eV and its dE/dP is −13.9 meV per GPa.", "A slope of under 1 eV in the volume is within the method's error, so even its sign is unsure.", "The remaining notes are on the crystal's structure and ground state.", "The crystal lies 21 meV per atom above another structure of this formula, a measured one (COD 2009724) in space group I-43m."]}, "run_times": {"this_property": ["r²SCAN relaxation in a fixed cell, 8 runs (16 atoms, 240 k-points): from 10 s (2 steps) to 25 s (5 steps) on 16 vCPUs (AMD EPYC), summing to 2.3 min.", "r²SCAN single point with band energies, 3 runs (16 atoms, 48 k-points): from 21 s (bands at 62 k-points) to 21 s (bands at 64 k-points) on 4 vCPUs (AMD EPYC), summing to 63 s.", "Together these used 40 vCPU-minutes."]}}